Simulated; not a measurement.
{"formula": "SrGaSbO5", "space_group": "C2/c", "property": "orbital make-up of the electronic states", "method": {"name": "r²SCAN, with Löwdin's projections of the states", "program": "our DFT code", "known_error": "In our tests on 61 crystals, our DFT code and VASP agreed within 0.05 eV on a centre and 1 point on a share nine times in ten, but another choice of orbitals often changes a share by 10 to 60% of itself, and typically moves a centre by 0.1 eV, or by 0.3 for an early metal's d and 0.7 for a metal's p."}, "notes": ["Our DFT code projects the states on free atoms' orbitals, made orthogonal by Löwdin's method, and our own script averages over energy, so counts and shares are approximate.", "A shell's centre is the mean energy of the middle 80% of its filled states, over all its element's atoms, and its marks are the means around their 10% and 90% points. Its count includes its share of the bonds, so a formally empty shell has one too.", "What a shell has below the lowest energy that is counted, as in the 2s bands of N, O and F, is left out, so its count can be short.", "Energies are from the valence-band top, and states are counted down to −12 eV, or −17 for Ga 4s and Sb 5s. A shell may have gaps between its marks, so its centre is a mean and needn't be a level. Weight in a distant band can pull a mark far out, and the centre too.", "The shares of the highest filled and the lowest empty state are means over any states that are degenerate with them. Those within 0.3 eV can differ, since a flatter band nearby can outweigh that state.", "The empty d shell of Sr is projected on for the shares, and not for the counts.", "The d shell of Sr is wide enough to take in part of the neighbours' states, so its weight in the filled states can be too high.", "These states are calculated without spin–orbit coupling, which would split Sb 5p.", "The remaining notes are on the crystal's structure and ground state.", "The gap in r²SCAN is typically 20 to 30% too narrow, by our tests."], "caution": "Some of these results are doubtful; see the notes after them.", "structure": {"cell": {"a": 6.868, "b": 9.275, "c": 7.376, "beta": 113.97}, "sites": [["Sr", "4e", 0, 0.3346, 0.25], ["Ga", "4e", 0, 0.6893, 0.25], ["Sb", "4a", 0, 0, 0], ["O", "4e", 0, 0.0699, 0.25], ["O", "8f", 0.0993, 0.1987, 0.5994], ["O", "8f", 0.1979, 0.4389, 0.9188]], "relaxed_in": "r²SCAN", "starting_structure": "a calculated one from the Alexandria database"}, "values": {"filled_shells": {"Ga 4s": {"electrons_per_atom": 0.5, "centre_eV": -5.42, "lower_mark_eV": -7.8, "upper_mark_eV": -3.2}, "Ga 4p": {"electrons_per_atom": 0.8, "centre_eV": -3.1, "lower_mark_eV": -5.0, "upper_mark_eV": -1.5}, "Sb 5s": {"electrons_per_atom": 0.7, "centre_eV": -7.89, "lower_mark_eV": -9.5, "upper_mark_eV": -5.1}, "Sb 5p": {"electrons_per_atom": 1.1, "centre_eV": -4.42, "lower_mark_eV": -6.2, "upper_mark_eV": -2.6}, "O 2p": {"electrons_per_atom": 5.1, "centre_eV": -1.92, "lower_mark_eV": -5.1, "upper_mark_eV": -0.5}}, "shares_within_0.3_eV_of_the_valence_band_top_percent": {"O 2p": 96, "Sr 4d": 1, "Ga 4p": 1, "the rest": 2}, "shares_within_0.3_eV_of_the_conduction_band_bottom_percent": {"Sb 5s": 24, "O 2p": 20, "Ga 4s": 12, "Ga 4p": 1, "the rest": 42}, "shares_of_the_highest_filled_state_percent": {"O 2p": 97, "Sr 4d": 1, "the rest": 1}, "shares_of_the_lowest_empty_state_percent": {"Sb 5s": 23, "O 2p": 17, "Ga 4s": 13, "Ga 4p": 1, "the rest": 46}}, "ground_state": {"method": "r²SCAN", "program": "our DFT code", "energy_above_hull_meV_per_atom": 0, "magnetic_order": "none"}, "notes_on_the_results": {"notes": ["The rest of the states lies in shells that aren't named, such as most elements' outer s, or in no orbital, as between the atoms. At the conduction-band bottom it is so large that the named shells are a poor description. Most metals' empty p shells aren't projected on, so their neighbours' counts and shares take in part of that weight."]}, "run_times": {"this_property": ["Our DFT code, r²SCAN single point with density of states, 2 runs (16 atoms, 100 k-points, 1,089-point k-mesh for the density of states): 29 to 42 s each on 16 vCPUs (AMD EPYC).", "Of these, the runs added for the analysis of the shells (methods run: r²SCAN) used 7.7 vCPU-minutes.", "Of these, the runs added for the analysis of the band edges (methods run: r²SCAN) used 11 vCPU-minutes.", "A calculation may also rest on runs that weren't added for it."]}}